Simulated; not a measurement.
{"material": "amorphous SiO₂/largely crystalline HfO₂ with an oxide layer of 50% Mg and 50% Nb", "family": "dipole layers between amorphous silica and largely crystalline hafnia", "design": {"dopant": "Nb", "codopant": "Mg", "share": 50}, "added_cations_1e14_per_cm2": {"Mg": 3.63, "Nb": 3.63}, "method": "Learned potentials made this structure. NEP89 quenched the two films, and PET-MAD relaxed them, and then, with every mass set to 25 u, melted the middle of the stack at 5000 K, held it at 3200 K for 4.5 ps, cooled it to 1400 K in 9 ps and then to 100 K, and relaxed it. r²SCAN at 500 eV (PAW, Γ point, dipole correction) then relaxed it for up to 12 steps, towards 0.12 eV/Å. Atoms tagged 0 stayed where the potentials put them, and those tagged 2 moved as one body. The undoped stacks' and crystalline oxides' values were calculated beforehand in the DFT code, with the same PAW files. A threshold shift is the vacuum step of a blank, which is the same stack with a layer of HfO₂, less this stack's.", "check_against_measurements": "This method missed its check: for six elements, differences between mean shifts were 0.32 V off, where 0.25 was allowed and predicting no change gives 0.44. That supports a large change's direction, and not its size. The other quantities are unchecked. No measured shift was compared for Nb.", "limits": "There is no silicon channel, gate metal or fixed charge, and the layer was put at the interface by hand. The potentials have no explicit long-range electrostatics. PET-MAD's energies favour large dipoles more than r²SCAN's do, so it probably exaggerates differences between layers. The slab's free faces can set its gap. The melt's height is fixed by an assumed volume for each oxide, which the added thickness mostly repeats.", "note": "This is one small glass. Its step scatters from glass to glass by 0.6 to 1.2 V, depending on the layer, so only the mean of many is a prediction. A state's shares are as the DFT code divides it among the atoms, and another division would give other shares.", "zero_of_the_shifts": "The blank only adds HfO₂ to HfO₂, which should shift nothing, yet its vacuum step lies 0.26 ± 0.05 V from that of the stack with no layer, for an unknown cause. So the zero of these shifts is unsure by about that much, and those from the blank were mostly more negative than the measured ones. This layer's mean shift is negative from the blank and positive from the stack with no layer, so the calculation doesn't show which way it moves a threshold.", "threshold_shift_of_all_cells_V": {"mean": -0.062, "standard_error": 0.082, "cells": 128, "mean_from_the_stack_with_no_layer": 0.203}, "r2SCAN": {"vacuum_step_hafnia_less_silica_eV": -0.614, "slab_gap_eV": 3.289, "highest_filled_state_shares": {"O": 0.95, "Si": 0.0, "Hf": 0.04, "Mg": 0.0, "Nb": 0.0}, "lowest_empty_state_shares": {"O": 0.33, "Si": 0.01, "Hf": 0.05, "Mg": 0.01, "Nb": 0.6}, "threshold_shift_V": -0.384, "largest_force_left_eV_per_angstrom": 0.063, "dopants": {"Mg": {"effective_coordination_number": 4.37, "oxygen_bond_angstrom": 2.012, "share_of_its_oxygens_on_Si": 0.67, "share_of_its_oxygens_on_Hf": 0.27}, "Nb": {"effective_coordination_number": 4.27, "oxygen_bond_angstrom": 1.903, "share_of_its_oxygens_on_Si": 0.18, "share_of_its_oxygens_on_Hf": 0.59}}, "Si_O_Si_bridges": 41, "oxygens_on_one_Si": 14, "O_O_bonds": 0}, "structure_from_the_learned_potentials": {"cell_angstrom": [10.5, 10.5, 29.0], "elements": "O O Si Si Si Si O Si O O O Si O O O O O O O O Si Si Si Si O O O O O O O Si O O O O O O Si O Si O O O Si Si Si Si O O Si Si Si O O O Si O O O O O O Si Si Si O O O O O O Hf O O O Hf O Hf O O Hf Hf O Hf O O O O Hf O Hf Hf O O O O O O O O O O O O O O O O Hf O O Hf Hf O Hf O O O O Hf Hf Hf O Hf Hf Hf Hf O O O O O O Hf O O O O Hf Hf O O Hf O Mg Nb O O O O O O Nb Mg O Nb O O O Mg O O O Nb Mg", "tags": "0100001111100111010100100100001000100110110110111110111110110001001100001121112222212221222111221122212121111112122221121212122112112221121121211111111111111111111111", "positions_angstrom": [[1.488, 1.186, 6.901], [3.547, 1.466, 9.765], [5.208, 3.607, 6.245], [2.001, 6.512, 8.466], [0.108, 1.765, 7.595], [2.524, 10.424, 6.675], [9.279, 3.046, 11.036], [9.271, 0.145, 11.933], [4.131, 3.038, 11.717], [5.354, 9.539, 12.56], [5.544, 2.088, 13.78], [10.142, 4.735, 7.895], [2.964, 9.984, 8.194], [9.111, 7.828, 10.471], [4.481, 9.531, 10.142], [8.599, 0.989, 13.122], [0.076, 7.246, 5.101], [0.154, 3.281, 15.81], [6.92, 10.474, 6.113], [4.668, 7.292, 11.498], [5.449, 0.636, 6.447], [6.545, 5.991, 6.386], [3.625, 6.244, 10.886], [3.738, 6.014, 6.11], [5.057, 3.62, 7.861], [6.781, 3.974, 9.939], [7.717, 6.801, 5.631], [5.443, 2.107, 5.768], [2.614, 6.814, 5.277], [1.752, 9.341, 5.743], [2.466, 6.932, 9.948], [5.653, 4.68, 8.924], [9.348, 0.839, 7.086], [1.266, 7.563, 7.47], [6.695, 8.339, 10.396], [9.539, 5.99, 7.075], [3.376, 6.123, 7.695], [2.224, 8.467, 12.904], [8.327, 4.222, 10.388], [9.103, 8.836, 6.216], [5.362, 8.71, 11.193], [0.176, 1.799, 9.166], [10.342, 3.314, 7.115], [0.131, 0.856, 11.5], [4.615, 3.24, 13.254], [9.23, 7.217, 6.03], [3.032, 1.991, 11.207], [7.119, 10.264, 16.522], [4.492, 5.214, 9.971], [9.085, 4.599, 9.057], [0.172, 2.239, 10.699], [4.172, 0.146, 9.072], [1.603, 6.977, 12.955], [8.348, 5.425, 11.492], [8.229, 7.152, 13.175], [0.192, 6.699, 12.22], [9.112, 6.898, 11.858], [7.96, 9.428, 8.31], [1.623, 2.849, 11.058], [8.344, 10.345, 10.671], [6.523, 4.466, 5.819], [3.907, 4.44, 5.682], [3.986, 0.092, 5.928], [8.071, 8.962, 9.868], [1.427, 7.761, 5.853], [8.323, 10.082, 6.884], [3.14, 3.372, 14.128], [9.53, 6.016, 16.064], [5.176, 6.732, 5.92], [1.083, 5.178, 8.506], [6.45, 5.825, 8.037], [5.37, 0.556, 8.067], [0.599, 1.821, 19.776], [3.145, 0.467, 15.083], [7.556, 4.241, 22.076], [9.95, 8.617, 15.422], [7.654, 10.42, 19.735], [8.23, 8.615, 19.438], [7.557, 8.022, 23.455], [0.562, 6.775, 21.874], [4.057, 4.247, 22.086], [5.807, 5.357, 22.36], [4.055, 8.025, 23.461], [1.373, 5.935, 17.771], [5.807, 0.113, 22.368], [0.557, 4.246, 22.086], [9.306, 1.476, 23.848], [6.367, 4.943, 20.124], [2.306, 1.481, 23.855], [4.056, 2.777, 23.479], [5.807, 1.478, 23.846], [0.622, 6.701, 19.672], [7.45, 6.882, 19.681], [2.255, 5.552, 20.202], [2.307, 9.173, 23.892], [2.306, 3.925, 23.899], [4.205, 5.179, 18.573], [4.202, 5.786, 15.959], [9.303, 3.921, 23.897], [0.559, 9.5, 22.076], [4.049, 1.528, 21.892], [6.547, 6.257, 17.857], [2.305, 6.73, 23.839], [3.42, 0.162, 18.185], [7.555, 1.523, 21.89], [9.304, 5.932, 20.108], [2.052, 8.855, 16.657], [5.712, 0.246, 20.255], [0.59, 0.824, 14.755], [4.018, 9.738, 16.525], [8.157, 0.548, 15.481], [4.045, 6.776, 21.875], [0.814, 7.278, 16.384], [0.558, 8.023, 23.46], [5.809, 9.169, 23.887], [2.307, 0.119, 22.373], [7.557, 9.496, 22.069], [5.65, 0.315, 16.244], [8.1, 3.828, 14.56], [4.055, 9.5, 22.076], [2.024, 2.246, 15.363], [0.556, 2.776, 23.48], [4.021, 1.309, 19.729], [9.308, 6.726, 23.828], [3.576, 9.827, 13.416], [9.307, 5.357, 22.36], [2.306, 5.363, 22.364], [1.581, 9.63, 18.528], [0.364, 3.563, 18.871], [5.81, 3.923, 23.898], [7.609, 0.409, 17.901], [0.158, 8.106, 18.243], [5.805, 6.729, 23.826], [0.558, 1.528, 21.893], [7.556, 2.774, 23.476], [2.138, 0.291, 20.271], [5.698, 7.65, 20.17], [9.305, 9.166, 23.885], [2.579, 2.736, 19.842], [2.249, 4.17, 18.472], [9.308, 0.113, 22.369], [4.497, 8.41, 15.04], [7.555, 6.77, 21.872], [3.97, 7.023, 19.579], [2.918, 0.771, 12.259], [7.34, 1.958, 14.213], [9.059, 4.193, 16.103], [2.269, 8.098, 19.768], [2.74, 2.964, 16.97], [7.708, 3.842, 17.447], [2.732, 5.898, 12.271], [5.243, 2.655, 18.76], [9.416, 0.609, 20.291], [5.449, 7.036, 16.234], [3.443, 5.391, 14.228], [9.774, 9.385, 12.843], [5.999, 4.327, 18.468], [5.2, 4.75, 13.346], [7.185, 8.675, 16.268], [1.644, 6.5, 14.534], [7.057, 5.413, 13.445], [6.763, 6.286, 15.159], [0.563, 0.74, 18.127], [4.469, 8.057, 17.752], [9.686, 10.266, 14.563], [8.313, 7.449, 15.166]]}, "structure_after_r2SCAN": {"cell_angstrom": [10.5, 10.5, 29.0], "elements": "O O Si Si Si Si O Si O O O Si O O O O O O O O Si Si Si Si O O O O O O O Si O O O O O O Si O Si O O O Si Si Si Si O O Si Si Si O O O Si O O O O O O Si Si Si O O O O O O Hf O O O Hf O Hf O O Hf Hf O Hf O O O O Hf O Hf Hf O O O O O O O O O O O O O O O O Hf O O Hf Hf O Hf O O O O Hf Hf Hf O Hf Hf Hf Hf O O O O O O Hf O O O O Hf Hf O O Hf O Mg Nb O O O O O O Nb Mg O Nb O O O Mg O O O Nb Mg", "tags": "0100001111100111010100100100001000100110110110111110111110110001001100001121112222212221222111221122212121111112122221121212122112112221121121211111111111111111111111", "positions_angstrom": [[1.488, 1.186, 6.901], [3.57, 1.467, 9.779], [5.208, 3.607, 6.245], [2.001, 6.512, 8.466], [0.108, 1.765, 7.595], [2.524, 10.424, 6.675], [9.285, 3.036, 11.013], [9.287, 0.149, 11.965], [4.123, 3.072, 11.733], [5.369, 9.54, 12.56], [5.528, 2.086, 13.777], [10.142, 4.735, 7.895], [2.964, 9.984, 8.194], [9.137, 7.828, 10.475], [4.502, 9.525, 10.126], [8.586, 1.0, 13.127], [0.076, 7.246, 5.101], [0.151, 3.323, 15.807], [6.92, 10.474, 6.113], [4.69, 7.289, 11.476], [5.449, 0.636, 6.447], [6.545, 5.991, 6.386], [3.627, 6.249, 10.89], [3.738, 6.014, 6.11], [5.057, 3.62, 7.861], [6.787, 3.99, 9.946], [7.717, 6.801, 5.631], [5.443, 2.107, 5.768], [2.614, 6.814, 5.277], [1.752, 9.341, 5.743], [2.469, 6.934, 9.947], [5.653, 4.68, 8.924], [9.348, 0.839, 7.086], [1.266, 7.563, 7.47], [6.723, 8.36, 10.415], [9.539, 5.99, 7.075], [3.376, 6.123, 7.695], [2.276, 8.492, 12.923], [8.34, 4.226, 10.386], [9.103, 8.836, 6.216], [5.374, 8.715, 11.192], [0.184, 1.764, 9.167], [10.342, 3.314, 7.115], [0.147, 0.865, 11.528], [4.605, 3.258, 13.276], [9.23, 7.217, 6.03], [3.045, 2.004, 11.217], [7.144, 10.321, 16.572], [4.489, 5.214, 9.964], [9.076, 4.593, 9.041], [0.18, 2.228, 10.697], [4.172, 0.146, 9.072], [1.636, 7.009, 12.992], [8.414, 5.433, 11.475], [8.25, 7.152, 13.181], [0.225, 6.731, 12.249], [9.146, 6.906, 11.87], [7.96, 9.428, 8.31], [1.631, 2.85, 11.041], [8.393, 10.346, 10.673], [6.523, 4.466, 5.819], [3.907, 4.44, 5.682], [3.986, 0.092, 5.928], [8.098, 8.967, 9.876], [1.427, 7.761, 5.853], [8.323, 10.082, 6.884], [3.142, 3.4, 14.151], [9.568, 6.053, 16.067], [5.176, 6.732, 5.92], [1.083, 5.178, 8.506], [6.45, 5.825, 8.037], [5.37, 0.556, 8.067], [0.677, 1.848, 19.854], [3.15, 0.494, 15.125], [7.64, 4.251, 22.146], [9.968, 8.666, 15.487], [7.742, 10.423, 19.803], [8.289, 8.612, 19.492], [7.641, 8.032, 23.525], [0.645, 6.785, 21.943], [4.14, 4.257, 22.155], [5.891, 5.368, 22.429], [4.139, 8.035, 23.53], [1.42, 5.953, 17.82], [5.891, 0.124, 22.437], [0.641, 4.256, 22.155], [9.39, 1.486, 23.918], [6.471, 4.915, 20.153], [2.39, 1.491, 23.925], [4.14, 2.787, 23.549], [5.891, 1.488, 23.915], [0.695, 6.707, 19.739], [7.526, 6.88, 19.748], [2.34, 5.563, 20.261], [2.391, 9.183, 23.962], [2.39, 3.936, 23.968], [4.274, 5.204, 18.61], [4.245, 5.843, 15.986], [9.387, 3.931, 23.967], [0.643, 9.51, 22.145], [4.133, 1.538, 21.962], [6.614, 6.288, 17.905], [2.389, 6.741, 23.908], [3.498, 0.155, 18.27], [7.639, 1.533, 21.96], [9.381, 5.948, 20.182], [2.095, 8.878, 16.727], [5.801, 0.268, 20.321], [0.578, 0.85, 14.798], [4.036, 9.78, 16.573], [8.148, 0.62, 15.508], [4.128, 6.786, 21.944], [0.837, 7.323, 16.469], [0.642, 8.033, 23.53], [5.893, 9.179, 23.957], [2.391, 0.129, 22.443], [7.641, 9.506, 22.139], [5.669, 0.38, 16.344], [8.116, 3.873, 14.503], [4.139, 9.51, 22.145], [2.022, 2.277, 15.388], [0.64, 2.786, 23.55], [4.108, 1.31, 19.8], [9.392, 6.736, 23.897], [3.613, 9.86, 13.458], [9.39, 5.367, 22.429], [2.39, 5.373, 22.434], [1.647, 9.653, 18.619], [0.444, 3.606, 18.98], [5.894, 3.933, 23.968], [7.688, 0.392, 17.962], [0.212, 8.126, 18.321], [5.889, 6.739, 23.896], [0.642, 1.538, 21.962], [7.64, 2.784, 23.546], [2.212, 0.303, 20.348], [5.772, 7.634, 20.233], [9.389, 9.176, 23.955], [2.668, 2.738, 19.868], [2.312, 4.186, 18.532], [9.392, 0.123, 22.438], [4.542, 8.476, 15.081], [7.639, 6.78, 21.941], [4.04, 7.034, 19.641], [2.941, 0.794, 12.28], [7.34, 1.996, 14.217], [9.06, 4.239, 16.061], [2.341, 8.105, 19.834], [2.73, 2.987, 16.987], [7.734, 3.871, 17.405], [2.748, 5.925, 12.287], [5.291, 2.677, 18.796], [9.508, 0.603, 20.351], [5.498, 7.079, 16.299], [3.468, 5.422, 14.275], [9.781, 9.397, 12.884], [6.06, 4.338, 18.493], [5.206, 4.761, 13.381], [7.203, 8.734, 16.27], [1.678, 6.546, 14.569], [7.059, 5.436, 13.496], [6.8, 6.322, 15.201], [0.664, 0.781, 18.198], [4.53, 8.084, 17.802], [9.67, 10.297, 14.605], [8.348, 7.482, 15.188]]}, "run_times": ["melt and quench of 2 cells with the learned potential PET-MAD, 64 runs (166 atoms): 3,460 to 5,289 s each on 4 vCPUs (AMD EPYC).", "r²SCAN relaxation, 128 runs (166 atoms): 103 to 1,461 s each on 16 vCPUs (AMD EPYC, Intel Xeon).", "HSE06 single point, 4 runs (166 atoms): 423 to 511 s each on 16 vCPUs (AMD EPYC)."]}